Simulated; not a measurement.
{"formula": "ZrRhBi", "space_group": "F-43m", "property": "surface energy and band edges", "of": {"face": "(1 0 0)", "termination": "half a plane of Rh, with ZrBi at 1.60 Å beneath it as cut"}, "method": {"name": "r²SCAN on a slab, with HSE06 for the band edges that are marked so", "program": "dft", "known_error": "In our tests on ten faces, ionisation energies were on average 0.4 eV off in HSE06 and 0.8 in r²SCAN, and up to 1.1 and 1.7 too low (MgO), and seven faces' affinities 0.3 and 0.4 eV off on average, and up to 0.9 and 1.2; the surface energy is untested."}, "notes": ["The band edges are the crystal's own, and leave out the face's states in the gap.", "The cut leaves half of one plane on each side, and a face that ends in a whole plane can have very different values.", "The cut breaks 9.7 Rh–Bi (2.77 Å), 9.7 Zr–Bi (3.20 Å) and 9.7 Zr–Rh (2.77 Å) bonds per nm², for the two new faces together.", "The slab is bare and stoichiometric. A learned potential (PET-OMat) chose its cut and starting positions, from which r²SCAN relaxed it, with its middle held. A reconstruction may have been missed."], "caution": "The crystal's structure or ground state is in some doubt; see the notes after the results.", "values": {"surface_energy_J_per_m2": 1.53, "ionisation_energy_eV": 4.17, "electron_affinity_eV": 3.02, "ionisation_energy_hse06_eV": 4.24, "electron_affinity_hse06_eV": 2.9, "gap_at_face_eV": 0.17, "filled_surface_states_above_valence_top_eV": 0.55, "empty_surface_states_below_conduction_bottom_eV": 0.42, "tensile_surface_stress_averaged_over_directions_N_per_m": 1.0, "outer_atoms_move_out_from_slab_middle_A": {"Rh": -0.38}}, "structure": {"cell": {"a": 6.406}, "sites": [["Zr", "4a", 0, 0, 0], ["Rh", "4c", 0.25, 0.25, 0.25], ["Bi", "4b", 0.5, 0.5, 0.5]], "relaxed_in": "r²SCAN", "starting_structure": "a calculated one, made by putting other elements into a structure from the Materials Project or the Crystallography Open Database and relaxing it with the learned potential PET-OMat", "slab": {"atoms": 42, "thickness_A": 22.4, "surface_cell": {"a": 6.41, "b": 6.41, "gamma": 90.0}}}, "ground_state": {"method": "r²SCAN", "program": "dft", "energy_above_hull_meV_per_atom": 0, "magnetic_order": "none"}, "notes_on_the_results": {"notes": ["The band edges in HSE06 rest on its gap for the crystal, of 1.34 eV. In our tests on eight semiconductors of Ru or Ir, HSE06's gaps were 0.3 eV wider than measured on average, and r²SCAN's were the nearer in six.", "The values leave out spin–orbit coupling, which takes the crystal's gap from 1.14 to 1.08 eV, and can move both band edges.", "The remaining notes are on the crystal's structure and ground state.", "Spin–orbit coupling narrows the gap in r²SCAN little, if at all. In our tests on such compounds of Pb, Bi or Po, that gap was typically 20 to 30% narrower than HSE06's, which may itself be too wide."]}, "run_times": {"this_property": ["The learned potential PET-OMat, first guess at the structure, which DFT may not use (3 atoms): 8 s on 4 vCPUs (AMD EPYC).", "The learned potential PET-OMat, screening and relaxations of candidate slabs, 3 runs (at most 128 atoms): from 27 s (1 face) to 63 s (8 faces) on 16 vCPUs (AMD EPYC), summing to 2.1 min.", "r²SCAN relaxation in a fixed cell, 5 runs (cell with vacuum): from 9 s (12 atoms, 64 k-points, 4 steps) to 44 s (42 atoms, 16 k-points, 4 steps) on 16 vCPUs, summing to 1.9 min.", "r²SCAN relaxation in a fixed cell, 2 runs (cell with vacuum, 5 steps): 26 s (12 atoms, 16 k-points) and 45 s (30 atoms, 9 k-points) on 4 vCPUs (Intel Xeon).", "r²SCAN single point, 11 runs: from 5 s (3 atoms, 175 k-points) to 90 s (21 atoms, 35 k-points, cell with vacuum) on 4 vCPUs, summing to 5.3 min.", "r²SCAN single point, 4 runs (cell with vacuum): from 21 s (18 atoms, 144 k-points) to 36 s (42 atoms, 25 k-points) on 16 vCPUs (AMD EPYC), summing to 1.7 min.", "r²SCAN single point with band energies, 2 runs (cell with vacuum): 53 s (30 atoms, 35 k-points, bands at 22 k-points) and 53 s (42 atoms, 25 k-points, bands at 16 k-points) on 16 vCPUs (AMD EPYC).", "r²SCAN single point with band energies, 2 runs (3 atoms, bands at 1 k-point): 4 s (5×5×5 k-mesh) and 5 s (6×6×6 k-mesh) on 4 vCPUs (AMD EPYC).", "HSE06 single point with band energies (3 atoms, 6×6×6 k-mesh, bands at 1 k-point): 13 s on 16 vCPUs (AMD EPYC).", "HSE06 single point, 3 runs (cell with vacuum): from 35 s (12 atoms, 25 k-points) to 78 s (30 atoms, 9 k-points) on 16 vCPUs (AMD EPYC), summing to 3.1 min.", "Together these used 3.3 vCPU-hours.", "These runs were for 3 cuts of its faces together."]}}